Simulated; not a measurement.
{"formula": "RbAgSe4", "space_group": "P2_12_12_1", "property": "point defect", "of": {"defect": "O on Se's site", "site": ["Se", "4a", 0.1917, 0.8617, 0.1034]}, "method": {"name": "r²SCAN+rVV10 supercell at one k-point, searched from several starting structures in PBEsol, corrected for its size, and set against HSE06's band edges", "program": "VASP 6.6.1, with our DFT code for the band edges and the permittivity, and pydefect 0.10.1 for the correction"}, "notes": ["Charges from +2 to −2 were calculated, in a supercell of 48 atoms whose images lie 10.6 Å apart. There, at one mean-value k-point, away from Γ, VASP relaxed 21 defect structures with PBEsol, and then, with r²SCAN+rVV10, the best at each charge that the defect held. A relaxation stops, often at its first step in the second functional, once it is predicted to gain under 4 meV more in the first or 8 meV in the second, and that gain is counted. One that runs out of steps may have up to 50 meV left. The size correction (after Kumagai and Oba) uses a static permittivity of 8.6 to 9.8 by axis. Of three sites it is on the one that is lowest at a charge of 0, by 0.02 and 0.05 eV in PBEsol. Its other charges were started only there, and on another site its levels may differ. Of the four sites that Se has, only three were calculated.", "O₂ is taken as no richer than at 1000 K and 1 bar, and all else is at 0 K.", "The remaining notes are on the crystal's structure and ground state.", "r²SCAN+rVV10 puts Cu's and Ag's filled d levels too high, so such a compound's gap is typically 0.6 to 1.1 eV too narrow, and can close."], "caution": "Some of these results are doubtful; see the notes after them.", "values": {"host_band_gap_eV": 1.95, "stable_charges": [2, 0], "further_charges_may_be_stable": true, "transition_levels": [{"charges": "+2/0", "above_valence_band_eV": 0.04, "below_conduction_band_eV": 1.91}], "formation_energy_with_fermi_level_at_valence_band_top_eV": {"+2": 1.12, "+1": 1.27, "0": 1.2}, "formation_energy_with_fermi_level_in_mid_gap_eV": 1.2, "growth_for_these_energies": {"favours_the_defect": "most", "chemical_potentials_from_elements_at_0_K_eV": {"O": -1.64, "Se": -0.03}, "in_equilibrium_with": ["solid AgSe₂ (structure by analogy)", "solid Rb₂Se₅ from the Materials Project", "solid RbAg₃Se₂ from the Materials Project", "solid Rb₂SeO₃ (structure by analogy)"]}}, "structure": {"cell": {"a": 5.765, "b": 8.852, "c": 13.274}, "sites": [["Rb", "4a", 0.1654, 0.055, 0.3388], ["Ag", "4a", 0.0353, 0.1349, 0.0661], ["Se", "4a", 0.0873, 0.5799, 0.9227], ["Se", "4a", 0.1301, 0.6825, 0.6153], ["Se", "4a", 0.135, 0.3626, 0.8168], ["Se", "4a", 0.1917, 0.8617, 0.1034]], "relaxed_in": "r²SCAN+rVV10", "starting_structure": "a measured one from the Crystallography Open Database"}, "ground_state": {"method": "r²SCAN+rVV10", "program": "our DFT code", "energy_above_hull_meV_per_atom": 0, "magnetic_order": "none"}, "notes_on_the_results": {"notes": ["Aligned by the mean electrostatic potential, HSE06's valence-band top lies 0.32 eV below r²SCAN+rVV10's, and its conduction-band bottom 0.27 eV above r²SCAN+rVV10's, whose gap is 1.35 eV with the supercell's settings. Unless it is said below, a deep level stays put while those edges move, so its depth changes by that edge's shift.", "The level (+2/0) takes more than one electron at once (negative U), and there the charge +1 lies 0.11 eV higher.", "At a charge of 0, it has 1 Se at 1.76 Å and 1 Ag at 2.35 Å, where Se had 1 Se at 2.36 Å and 1 Ag at 2.63 Å, and lies 0.5 Å off the site. At a charge of +2, it has 1 Se at 1.67 Å, where Se had 1 Se at 2.36 Å and 1 Ag at 2.63 Å (of which 1 Ag is now 5.70 Å away and 1 Se is now 4.55 Å away), and lies 2.9 Å off the site. At a charge of −2, it has 2 Se at 1.88 to 1.94 Å, where Se had 1 Se at 2.36 Å and 1 Ag at 2.63 Å (of which 1 Ag is now 3.48 Å away), and lies 1.4 Å off the site, and one Se atom has moved 1.8 Å towards the defect's site.", "The following capture's numbers are only for information, and aren't settled, since the energy of one of its two charges isn't. At a charge of −2 the defect can capture a hole from the valence-band top, which frees 1.22 eV. The atoms then move, by 6.7 amu^½ Å in mass-weighted distance, and give 0.27 eV to phonons, so the emission peaks at 0.95 eV. Of that relaxation, 0.02 eV is the correction for the cell's size, mostly for the ions' polarisation beyond it. The motion and its forces are only those within the cell. By the forces that set off that motion, the phonons' mean energy is 11 meV, and so the Huang–Rhys factor is 25. That makes the band 0.13 eV wide at half its height in the cold, and 0.28 eV at 300 K. The two states' parabolas cross 0.86 eV up, which is the classical barrier to capture without light. Any error in HSE06's gap passes into these energies. This capture is at the level (−1/−2), 1.22 eV above the valence-band top and 0.72 eV below the conduction-band bottom. That isn't among the levels above, since the state at a charge of −1 misses being stable by 0.33 eV where it comes nearest. In that state, with one unpaired electron and 80% of the atoms' spin on one O and three Se, it has 1 Se at 1.78 Å, where Se had 1 Se at 2.36 Å and 1 Ag at 2.63 Å (of which 1 Ag is now 3.46 Å away), and lies 1.3 Å off the site, and one Se atom has moved 1.9 Å towards the defect's site.", "At a charge of −2 at least one starting structure didn't settle, or rearranged the whole cell, and is left out. That near the valence-band top, and at so high a charge, (+2/0) may not lie in the gap at all, given the error of the correction for the cell's size.", "At a charge of −2, but for the move of the conduction-band bottom to HSE06's, electrons are bound hardly more deeply than in the perfect crystal, if at all, and may lie on the host. So that charge isn't counted. Whether a charge more negative than 0 is stable isn't known, since that turns on an energy that this method can't give.", "These numbers aren't settled, and are only for information. With the Fermi level at the valence-band top, the formation energy came out at 3.08 eV at a charge of −1 and 4.30 eV at −2. Counted from the valence-band top, the runs put the level (0/−2) at 1.55 eV.", "The level (+2/0) lies inside r²SCAN's own valence band, and would leave the gap if it moved with that edge to HSE06's. At a charge of +2 it has moved so far that it is really an interstitial beside a vacancy. An electron that might trap itself beside it wasn't sought. Only the nearest neighbours are listed, so longer bonds may be left out."], "on_the_method": {"known_error": "This sort of defect wasn't checked systematically, but donors' levels deeper than 0.1 eV were 0.4 eV from measured ones on average, and anion vacancies' 0.6 eV; formation energies were 0.5 eV off for Schottky and Frenkel pairs, nearly all in halides, and a like calculation of neutral oxygen vacancies was 0.8 eV off."}}, "run_times": {"this_property": ["Our DFT code, r²SCAN single point (24 atoms, 16 k-points): 30 s on 4 vCPUs (AMD EPYC).", "Our DFT code, r²SCAN single point (24 atoms, 60 k-points): 22 s on 16 vCPUs (AMD EPYC).", "Our DFT code, r²SCAN single point with band energies, 2 runs (24 atoms, 16 k-points): 21 s (bands at 21 k-points) and 38 s (bands at 43 k-points) on 16 vCPUs (AMD EPYC).", "Our DFT code, r²SCAN single point with band energies, 2 runs (24 atoms): 36 s (16 k-points, bands at 6 k-points) and 49 s (32 k-points, bands at 4 k-points) on 4 vCPUs (AMD EPYC).", "Our DFT code, HSE06 single point with band energies (24 atoms, 16 k-points, bands at 3 k-points): 4.8 min on 32 vCPUs (AMD EPYC).", "Our DFT code, r²SCAN DFPT Γ-point phonons, permittivity and Born charges with their ground state (24 atoms, 36 k-points, further k-points of its own for the field's response): 6.9 min on 16 vCPUs (AMD EPYC).", "pydefect, finite-size charge corrections, 20 runs: 1 to 3 s each on 4 vCPUs, summing to 40 s.", "Its runs, timed or not, include those on the perfect crystal, and any on an element, but not those behind its hull of competing phases."]}}